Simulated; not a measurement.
{"formula": "ZnBe2S3", "space_group": "Fdd2", "property": "surface energy and band edges", "of": {"face": "(0 1 0)", "termination": "ZnBeS2, with S at 1.58 Å beneath it as cut"}, "method": {"name": "r²SCAN on a slab, with HSE06 for the band edges that are marked so", "program": "dft", "known_error": "In our tests on ten faces, ionisation energies were on average 0.4 eV off in HSE06 and 0.8 in r²SCAN, and up to 1.1 and 1.7 too low (MgO), and seven faces' affinities 0.3 and 0.4 eV off on average, and up to 0.9 and 1.2; the surface energy is untested."}, "notes": ["The band edges are the crystal's own, and leave out the face's states in the gap.", "The cut breaks 5.6 Be–S (2.14 Å) and 5.6 Zn–S (2.31 Å) bonds per nm², for the two new faces together.", "The slab is bare and stoichiometric. A learned potential (PET-OMat) chose its cut and starting positions, from which r²SCAN relaxed it, with its middle held. A reconstruction may have been missed.", "The remaining notes are on the crystal's structure and ground state.", "The gap in r²SCAN is typically 20 to 30% too narrow, by our tests."], "structure": {"cell": {"a": 7.148, "b": 21.424, "c": 10.031}, "sites": [["Zn", "16b", 0.0017, 0.1696, 0], ["Be", "8a", 0, 0, 0.0005], ["Be", "8a", 0, 0, 0.4999], ["Be", "16b", 0.0009, 0.1656, 0.4991], ["S", "16b", 0.0018, 0.2576, 0.1332], ["S", "16b", 0.0161, 0.4212, 0.6233], ["S", "16b", 0.0162, 0.0825, 0.6174]], "relaxed_in": "r²SCAN", "starting_structure": "a calculated one from the Alexandria database", "slab": {"atoms": 48, "thickness_A": 21.4, "surface_cell": {"a": 6.16, "b": 6.16, "gamma": 109.1}}}, "values": {"surface_energy_J_per_m2": 0.62, "ionisation_energy_eV": 6.44, "electron_affinity_eV": 2.89, "ionisation_energy_hse06_eV": 6.83, "electron_affinity_hse06_eV": 2.73, "gap_at_face_eV": 3.43, "empty_surface_states_below_conduction_bottom_eV": 0.12, "tensile_surface_stress_averaged_over_directions_N_per_m": 0.2, "outer_atoms_move_out_from_slab_middle_A": {"S": {"least": 0.03, "greatest": 0.15}, "Zn": -0.35, "Be": -0.45}}, "ground_state": {"method": "r²SCAN", "program": "dft", "energy_above_hull_meV_per_atom": 19, "magnetic_order": "none"}, "run_times": {"this_property": ["The learned potential PET-OMat, first guess at the structure, which DFT may not use (24 atoms): 12 s on 4 vCPUs (AMD EPYC).", "The learned potential PET-OMat, screening and relaxations of candidate slabs, 4 runs: from 10 s (at most 128 atoms) to 6.5 min (at most 128 atoms, 14 faces) on 16 vCPUs, summing to 8.8 min.", "r²SCAN relaxation in a fixed cell, 6 runs (cell with vacuum): from 15 s (24 atoms, 9 k-points, 4 steps) to 2.8 min (216 atoms, 4 k-points, 4 steps) on 16 vCPUs (AMD EPYC), summing to 6.5 min.", "r²SCAN single point, 5 runs (24 atoms): from 18 s (4 k-points, cell with vacuum) to 35 s (56 k-points) on 4 vCPUs (AMD EPYC), summing to 2.2 min.", "r²SCAN single point, 8 runs (cell with vacuum): from 20 s (72 atoms, 4 k-points) to 2.2 min (216 atoms, 4 k-points) on 16 vCPUs (AMD EPYC), summing to 8.0 min.", "r²SCAN single point with band energies, 3 runs (cell with vacuum): from 62 s (48 atoms, 16 k-points, bands at 20 k-points) to 9.3 min (216 atoms, 4 k-points, bands at 14 k-points) on 16 vCPUs (AMD EPYC), summing to 13 min.", "r²SCAN single point with band energies, 2 runs (24 atoms, bands at 1 k-point): 24 s (15 k-points) and 32 s (25 k-points) on 4 vCPUs (AMD EPYC).", "HSE06 single point with band energies (24 atoms, 15 k-points, bands at 1 k-point): 26 s on 16 vCPUs (AMD EPYC).", "HSE06 single point, 3 runs (cell with vacuum): from 62 s (24 atoms, 4 k-points) to 34 min (72 atoms, 4 k-points) on 16 vCPUs (AMD EPYC), summing to 41 min.", "Together these used 21 vCPU-hours.", "These runs were for 3 cuts of its faces together."]}}